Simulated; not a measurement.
{"formula": "Sc5Ni2Sb", "space_group": "I4/mcm", "property": "Mössbauer parameters", "of": {"nucleus": "121Sb"}, "method": {"name": "r²SCAN", "program": "dft", "known_error": "In our tests its isomer shifts missed 16 measured ones by 0.5 mm/s on average, and its quadrupole couplings missed 83 measured ones of various elements, three of them Sb's, by 10% in the median."}, "notes": ["The parameters are for atoms at rest. Velocities are for the γ ray of 37.13 keV. The coupling is eQVzz, for the ground level's tabulated quadrupole moment Q of −543 mb (Stone, IAEA, INDC(NDS)-0833, 2021).", "The hyperfine field rests on the calculated magnetic order, leaves out its orbital and dipolar parts, and isn't given as a value. At Sb in Pd₂MnSb it was 15% too large (Phys. Rev. C 13, OSTI 7362589).", "The isomer shift is against InSb, from the density at the nucleus by a straight line that is fitted to the measured shifts of 16 sites. In our tests that line put InSb itself at +0.47 mm/s, and not at zero. How well it ranks similar crystals hasn't been tested.", "Spin–orbit coupling is left out, which can move the gradients at and beside Sb. In our tests it moved some heavy elements' by next to nothing, and Bi's in Bi₂Se₃ by over half.", "The gradients are those of the magnetic state, whose order, uneven filling of the orbitals or slight distortion can give a site a gradient or an asymmetry that the structure's symmetry forbids."], "caution": "The crystal's structure or ground state is in some doubt; see the notes after the results.", "values": {"sites": {"Sb": {"isomer_shift_mm_per_s": 1.83, "quadrupole_coupling_mm_per_s": -0.5, "Vzz_1e21_V_per_m2": 1.15, "asymmetry": 0, "Vzz_axis": "along c (towards a neighbouring Sc)", "contact_hyperfine_field_T": null}}}, "structure": {"cell": {"a": 7.128, "c": 12.485}, "sites": [["Sc", "4c", 0, 0, 0], ["Sc", "16l", 0.1556, 0.6556, 0.137], ["Ni", "8h", 0.3683, 0.8683, 0], ["Sb", "4a", 0, 0, 0.25]], "relaxed_in": "r²SCAN", "starting_structure": "a calculated one, made by putting other elements into a structure from the Materials Project or the Crystallography Open Database and relaxing it with the learned potential PET-OMat"}, "ground_state": {"method": "r²SCAN", "program": "dft", "energy_above_hull_meV_per_atom": 15, "magnetic_order": "ferromagnetic", "kind_of_order_is_decided_in_this_method": false}, "notes_on_the_results": {"notes": ["At Sb the calculation gives a contact hyperfine field of +0.5 T, counted as positive along the crystal's net spin moment.", "By Löwdin's projections, Sb's valence shell holds 1.56 s and 4.15 p electrons, of which the p orbital along the axis of Vzz holds 1.37 electrons, and the two across it 1.39 each on average. These counts move charge from anions to cations, so they compare only between sites with like neighbours, and to about 0.03 electron. In our tests an imbalance of under 0.2 electron followed the gradient poorly. In a few test crystals an s electron was worth about −19 mm/s of shift, and a p electron +1.", "The remaining notes are on the crystal's structure and ground state.", "The magnetic order is undecided, since the lowest states are too close to rank with confidence. DFT often gives a metal weak moments that the real one lacks, so this one's may not be real."]}, "run_times": {"this_property": ["r²SCAN single point with electric field gradients, 2 runs (16 atoms, spin-polarised): 34 s (288 k-points) and 55 s (600 k-points) on 16 vCPUs (AMD EPYC).", "r²SCAN single point (16 atoms, 288 k-points, spin-polarised): 62 s on 16 vCPUs (Intel Xeon).", "Together these used 40 vCPU-minutes."]}}